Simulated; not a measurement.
{"formula": "MoMnP", "space_group": "Pnma", "property": "electric field gradients and quadrupole couplings", "method": {"name": "r²SCAN", "program": "dft", "known_error": "In our tests on 74 crystals, none a known magnet or with a U, 83 quadrupole couplings lay typically 10% from the measured ones, but small ones can be far off, and in four salts with nearly degenerate d orbitals Fe's Mössbauer splittings were mostly 1.6 to 3 times too large."}, "notes": ["The gradients are for atoms at rest. Vzz is the tensor's principal value of largest size. A coupling is the size of eQVzz/h, for the isotope's tabulated quadrupole moment Q (Stone, IAEA, INDC(NDS)-0833, 2021).", "The gradients are those of the magnetic state, whose order, uneven filling of the orbitals or slight distortion can give a site a gradient or an asymmetry that the structure's symmetry forbids. Where it makes a site's atoms differ, the largest is given. An NQR line leaves out the hyperfine field of that order, which would split it.", "The remaining notes are on the crystal's structure and ground state.", "r²SCAN can give a metal moments that are too large, or that the real one lacks, and can choose the wrong order."], "caution": "Some of these results are doubtful; see the notes after them.", "values": {"sites": {"Mo": {"Vzz_1e21_V_per_m2": -5.24, "asymmetry": 0.31, "isotope": "95Mo", "quadrupole_coupling_size_MHz": 2.79, "highest_NQR_line_MHz": 0.82}, "Mn": {"Vzz_1e21_V_per_m2": -2.3, "asymmetry": 0.5, "Vzz_axis": "at 31° to its shortest bond (to P)", "isotope": "55Mn", "quadrupole_coupling_size_MHz": 18.4, "highest_NQR_line_MHz": 5.27}, "P": {"Vzz_1e21_V_per_m2": -0.79, "asymmetry": 0.63}}}, "structure": {"cell": {"a": 5.844, "b": 3.699, "c": 7.053}, "sites": [["Mo", "4c", 0.0412, 0.25, 0.1687], ["Mn", "4c", 0.1385, 0.25, 0.5544], ["P", "4c", 0.2524, 0.25, 0.8664]], "relaxed_in": "r²SCAN", "starting_structure": "a calculated one, made by putting other elements into a structure from the Materials Project or the Crystallography Open Database and relaxing it with the learned potential PET-OMat"}, "ground_state": {"method": "r²SCAN", "program": "dft", "energy_above_hull_meV_per_atom": 9, "magnetic_order": "antiferromagnetic"}, "notes_on_the_results": {"notes": ["By Löwdin's projections, Mn's d orbitals hold 5.94 electrons, and dxy + dx²−y² − (dxz + dyz)/2 − dz² is −0.05, with z along the axis of Vzz. These counts move charge from anions to cations, so they compare only between sites with like neighbours, and to about 0.03 electron. A positive imbalance makes Vzz more positive, but uneven p orbitals, which aren't counted, often outweigh it.", "At Mo and P, a coarser mesh of k-points may change the gradient by up to a quarter, or by 0.04 × 10²¹ V/m² where it is small."]}, "run_times": {"this_property": ["r²SCAN single point with electric field gradients, 2 runs (12 atoms, spin-polarised): 39 s (540 k-points) and 2.0 min (1,248 k-points) on 16 vCPUs (AMD EPYC).", "r²SCAN single point (12 atoms, 540 k-points, spin-polarised): 56 s on 16 vCPUs (AMD EPYC).", "Together these used 58 vCPU-minutes."]}}